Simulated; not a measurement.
{"formula": "LaNiO2", "space_group": "P4/mmm", "property": "band gap", "method": {"name": "HSE06, without phonons or spin–orbit coupling", "program": "dft", "known_error": "In our tests HSE06 left no gap in two magnets that are measured to have one of about 1 eV or more."}, "notes": ["The calculation keeps the crystal's symmetry, so it could miss a gap that needs orbitals or charges to order, or atoms to pair.", "The remaining notes are on the crystal's structure and ground state.", "r²SCAN+U can choose the wrong magnetic order, or give one to a crystal that really has none."], "caution": "The crystal's structure or ground state is in some doubt; see the notes after the results.", "values": {"band_gap_eV": 0.0, "sizes_of_the_largest_moments_within_atomic_spheres_μB": {"Ni": 1.03}}, "structure": {"cell": {"a": 3.984, "c": 3.339}, "sites": [["La", "1a", 0, 0, 0], ["Ni", "1d", 0.5, 0.5, 0.5], ["O", "2e", 0, 0.5, 0.5]], "relaxed_in": "r²SCAN+U (U = 2.4 eV on Ni)", "starting_structure": "a calculated one from the Materials Project"}, "ground_state": {"method": "r²SCAN+U", "program": "dft", "energy_above_hull_meV_per_atom": 230, "band_gap_eV": 0.0, "magnetic_order": "antiferromagnetic"}, "notes_on_the_results": {"notes": ["The valence and conduction bands overlap, by at least 0.13 eV.", "The remaining notes are on the crystal's structure and ground state.", "The lowest calculated mixture of competing phases rests on the fitted energy of Ni, with which that metal's compounds are usually off by 0.1 eV for each of its atoms, and seldom by over 0.3. Alloys and other metal-rich compounds of Ni are left out in r²SCAN+U, and one of them might lower the mixture.", "The crystal comes out as a metal with its U, which suits insulators: a U favours moments, and an order of charges or orbitals that would open a gap can be missed."]}, "run_times": {"this_property": ["HSE06 single point with band energies, 2 runs (8 atoms, 128 k-points, bands at 4 k-points, spin-polarised): 1.9 to 2.2 min each on 16 vCPUs (AMD EPYC).", "PBEsol+U single point, 2 runs (8 atoms, 45 k-points, spin-polarised): 4 to 7 s each on 4 vCPUs (AMD EPYC).", "PBEsol+U search for the lowest filling of the orbitals (8 atoms, 45 k-points, spin-polarised, light settings): 6 s on 4 vCPUs (AMD EPYC).", "Together these used 68 vCPU-minutes."]}}